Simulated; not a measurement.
{"conductor": "RhSi (MnP type)", "space_group": "Pnma (62)", "shape": "a free-standing (001) film with both faces ending in Si that, as cut, lies 0.93 Å above the next layer, of Rh", "atoms_in_the_bare_cut's_repeat": "Rh2Si2", "nominal_thickness_nm_at_r²SCAN's_lattice": 0.32, "series": ["The (001) films of RhSi (MnP type) with both faces ending in Si that, as cut, lies 0.93 Å above the next layer, of Rh"], "about": "The ballistic conductance counts the channels that are open along the current, with the atoms at rest. It's the most that this perfect periodic structure could pass, with ideal contacts, and isn't a resistivity: a real line conducts far less once it's longer than a mean free path, and roughness can scatter its surface's states most.", "method": "Plane-wave PAW DFT in VASP, in r²SCAN, PBEsol, RPBE and PBEsol+SOC, at 450 eV, with the datasets Si and Rh_pv, about 15 Å of vacuum and no dipole correction. The structure is r²SCAN's, and in PBEsol and RPBE it's scaled evenly to that method's own bulk volume, without being relaxed again. PBEsol+SOC adds spin–orbit coupling to PBEsol's converged potential, without further self-consistency. The self-consistent run, which gives the work function, has a Gaussian smearing of 0.06 eV, and k-points that span 60 Å or more. In its fixed potential we took the bands and their slopes at 1055 k-points in r²SCAN, on a mesh that is 3 times as fine near the Fermi level. Our own script then continued each level linearly across its cell of that mesh, found the chemical potential at 300 K, and averaged the number of open channels over the electrons' energies. The bulk's values are calculated likewise, along the same direction. The nominal thickness is that of a layer that holds the conductor's atoms at the bulk's mean volume for an atom. The excess energy is at 0 K, over as much of the bulk crystal as its atoms make. 1 fΩ m² is 10⁻¹⁵ Ω m², and one quantum is 77.5 µS.", "structure_found_by": "It's a flat cut through the crystal. It keeps r²SCAN's bulk lattice along its plane, in the shortest repeat. PBEsol relaxed all its atoms, both as cut and from a shaken start with no symmetry. The shaken one ended no lower, to within 4 meV, so r²SCAN then relaxed the other. Longer repeats and other packings weren't searched, so it needn't be the lowest form, and a real film might reconstruct or break up. r²SCAN's relaxation has 0.1 eV of smearing, and k-points that span 40 Å or more. With those it also tried a start with parallel moments and one with mixed signs. The cell is 0.037 eV lower with moments, so it was relaxed again with them, and the other methods start from those. Each method's final run also started from larger moments, whose state is taken, with no further relaxation, if it's over 3 meV lower. Another magnetic order may be lower still.", "tests": "Our sums gave free electrons' exact conductance within 1% in one, two and three dimensions, but they can miscount at a node or a small gap, usually upwards, unless the mesh there is very fine. Several metals' bulk conductances are within about 1% of those that a second code, our DFT code, gave by another method, and CoSi's and CuAl2's within 3%. A finer mesh moved most tested bulks' by at most about 1%. In seven films, of Cu, Ru, Mo, NiAl, MoP, CoSi and NbAs, a cutoff of 600 eV, 5 Å more vacuum, denser k-points or a finer mesh for the bands moved r²SCAN's conductance by at most 1.1%, its excess energy by 0.4% and its work function by 0.03 eV (0.7%). ", "lab_check": "The conductance hasn't been checked against measurements. The work functions missed our check, on 24 clean faces of ten elements, in films of 1.5 nm or more, against Derry, Kern and Worth's recommended values (as arXiv:1902.07811 quotes them). On average r²SCAN's were 0.28 eV (5.9%) off, PBEsol's 0.20 eV (4.2%) and RPBE's 0.41 eV (8.7%), mostly too low, where our mark was 5%. Their changes between faces were 38 to 43% off, against a mark of 35%, though about 89% had the right sign.", "doubts": ["Some of these results are doubtful; see the notes after them."], "results": {"r²SCAN": {"ballistic_conductance_along": {"[010]": {"in_quanta_of_2e2_over_h_per_nm_of_width": 3.03, "per_area_of_the_cross_section_per_fOhm_m2": 0.736, "the_bulk's_per_fOhm_m2": 0.377, "over_the_bulk's": 1.95, "quanta_with_the_chemical_potential_shifted_by_eV": {"-0.2": 3.48, "-0.1": 3.2, "+0.1": 3.29, "+0.2": 3.62}, "percent_in_the_up_spin": 52, "conductivity_over_the_bulk's_if_all_states_had_one_lifetime": 1.53}, "[100]": {"in_quanta_of_2e2_over_h_per_nm_of_width": 2.44, "per_area_of_the_cross_section_per_fOhm_m2": 0.591, "the_bulk's_per_fOhm_m2": 0.117, "over_the_bulk's": 5.06, "quanta_with_the_chemical_potential_shifted_by_eV": {"-0.2": 2.72, "-0.1": 2.5, "+0.1": 2.67, "+0.2": 2.89}, "percent_in_the_up_spin": 71, "conductivity_over_the_bulk's_if_all_states_had_one_lifetime": 9.48}}, "density_of_states_at_the_chemical_potential_per_eV_and_atom_of_the_conductor": 0.582, "the_bulk's_density_of_states": 0.266, "work_function_eV": 4.78, "excess_energy_eV_per_atom": 1.211, "excess_energy_per_nominal_surface_J_m2": 2.26, "moments_in_the_atoms'_spheres_muB": {"least": 0.11, "most": 0.31, "sum": 0.84}}, "PBEsol": {"lengths_scaled_by": 0.9957, "ballistic_conductance_along": {"[010]": {"in_quanta_of_2e2_over_h_per_nm_of_width": 5.54, "per_area_of_the_cross_section_per_fOhm_m2": 1.35, "the_bulk's_per_fOhm_m2": 0.382, "over_the_bulk's": 3.54, "quanta_with_the_chemical_potential_shifted_by_eV": {"-0.2": 3.47, "-0.1": 5.13, "+0.1": 4.89, "+0.2": 4.05}, "conductivity_over_the_bulk's_if_all_states_had_one_lifetime": 2.29}, "[100]": {"in_quanta_of_2e2_over_h_per_nm_of_width": 5.1, "per_area_of_the_cross_section_per_fOhm_m2": 1.24, "the_bulk's_per_fOhm_m2": 0.119, "over_the_bulk's": 10.4, "quanta_with_the_chemical_potential_shifted_by_eV": {"-0.2": 2.0, "-0.1": 3.85, "+0.1": 4.59, "+0.2": 3.79}, "conductivity_over_the_bulk's_if_all_states_had_one_lifetime": 15.3}}, "density_of_states_at_the_chemical_potential_per_eV_and_atom_of_the_conductor": 1.68, "the_bulk's_density_of_states": 0.284, "work_function_eV": 4.78, "excess_energy_eV_per_atom": 1.281, "excess_energy_per_nominal_surface_J_m2": 2.41, "moments_in_the_atoms'_spheres_muB": "none"}, "RPBE": {"lengths_scaled_by": 1.0105, "ballistic_conductance_along": {"[010]": {"in_quanta_of_2e2_over_h_per_nm_of_width": 4.37, "per_area_of_the_cross_section_per_fOhm_m2": 1.05, "the_bulk's_per_fOhm_m2": 0.365, "over_the_bulk's": 2.87, "quanta_with_the_chemical_potential_shifted_by_eV": {"-0.2": 4.02, "-0.1": 4.12, "+0.1": 4.6, "+0.2": 4.26}, "percent_in_the_up_spin": 48, "conductivity_over_the_bulk's_if_all_states_had_one_lifetime": 2.04}, "[100]": {"in_quanta_of_2e2_over_h_per_nm_of_width": 3.69, "per_area_of_the_cross_section_per_fOhm_m2": 0.886, "the_bulk's_per_fOhm_m2": 0.116, "over_the_bulk's": 7.66, "quanta_with_the_chemical_potential_shifted_by_eV": {"-0.2": 2.76, "-0.1": 3.35, "+0.1": 4.12, "+0.2": 3.97}, "percent_in_the_up_spin": 57, "conductivity_over_the_bulk's_if_all_states_had_one_lifetime": 12.9}}, "density_of_states_at_the_chemical_potential_per_eV_and_atom_of_the_conductor": 1.18, "the_bulk's_density_of_states": 0.3, "work_function_eV": 4.61, "excess_energy_eV_per_atom": 1.038, "excess_energy_per_nominal_surface_J_m2": 1.9, "moments_in_the_atoms'_spheres_muB": {"least": 0.07, "most": 0.2, "sum": 0.54}}, "PBEsol+SOC": {"lengths_scaled_by": 0.9957, "ballistic_conductance_along": {"[010]": {"in_quanta_of_2e2_over_h_per_nm_of_width": 5.26, "per_area_of_the_cross_section_per_fOhm_m2": 1.28, "the_bulk's_per_fOhm_m2": 0.375, "over_the_bulk's": 3.43, "quanta_with_the_chemical_potential_shifted_by_eV": {"-0.2": 3.5, "-0.1": 4.77, "+0.1": 4.51, "+0.2": 3.92}, "conductivity_over_the_bulk's_if_all_states_had_one_lifetime": 2.15}, "[100]": {"in_quanta_of_2e2_over_h_per_nm_of_width": 4.79, "per_area_of_the_cross_section_per_fOhm_m2": 1.17, "the_bulk's_per_fOhm_m2": 0.118, "over_the_bulk's": 9.9, "quanta_with_the_chemical_potential_shifted_by_eV": {"-0.2": 2.0, "-0.1": 3.6, "+0.1": 4.52, "+0.2": 3.79}, "conductivity_over_the_bulk's_if_all_states_had_one_lifetime": 14.0}}, "density_of_states_at_the_chemical_potential_per_eV_and_atom_of_the_conductor": 1.69, "the_bulk's_density_of_states": 0.286}}, "agreement_on_the_conductance_per_area": {"[010]": {"range_across_methods_as_percent_of_their_mean": 56, "it_is": "above the bulk's in every method"}, "[100]": {"range_across_methods_as_percent_of_their_mean": 67, "it_is": "above the bulk's in every method"}}, "inside_the_film": {"about": "In r²SCAN. The shares of the conductance along [010] weigh each state by its projections on the atoms' spheres, which favour d orbitals.", "layers": 4, "spacings_of_the_top_layers_in_the_bulk_and_here_A": [[0.93, 0.3], [0.606, 1.087], [0.93, 0.3]], "percent_of_the_conductance_by_layer_from_the_top": [["Si", 10.4], ["Rh", 39.6], ["Rh", 39.6], ["Si", 10.4]]}, "structure_in_r²SCAN": {"repeat_A": [[3.0909, 0.0, 0.0], [0.0, 5.5466, 0.0]], "currents'_directions": {"[010]": [1.0, 0.0, 0.0], "[100]": [0.0, -1.0, 0.0]}, "atoms_A": [["Si", 0.773, -1.026, 7.907], ["Rh", 2.318, -2.755, 8.206], ["Rh", 2.318, 0.018, 9.294], ["Si", 0.773, -3.799, 9.593]], "their_moments_muB": [0.11, 0.31, 0.31, 0.11]}, "notes_on_the_results": {"doubts": ["The density hadn't fully settled in the relaxation's last step, so the structure and the moments that are listed with it are less sure.", "It has moments in r²SCAN, unlike the bulk in these runs. r²SCAN tends to overestimate a metal's moments, so they may be too large or spurious.", "The methods differ by over half on the largest moment, which is part of their spread."]}, "run_times": ["r²SCAN relaxation of a bulk crystal, in VASP, 2 runs (8 atoms): 137 to 360 s each on 16 vCPUs (AMD EPYC).", "r²SCAN bands of a bulk crystal, in VASP (8 atoms): 3,902 s on 32 vCPUs (AMD EPYC).", "PBEsol relaxation of a bulk crystal, in VASP, 2 runs (8 atoms): 53 to 428 s each on 16 vCPUs (AMD EPYC).", "PBEsol bands of a bulk crystal, in VASP (8 atoms): 1,360 s on 32 vCPUs (Intel Xeon).", "RPBE relaxation of a bulk crystal, in VASP, 2 runs (8 atoms): 86 to 319 s each on 16 vCPUs (AMD EPYC).", "RPBE bands of a bulk crystal, in VASP (8 atoms): 1,220 s on 32 vCPUs (AMD EPYC).", "PBEsol bands with spin–orbit coupling of a bulk crystal, in VASP (8 atoms): 7,324 s on 32 vCPUs (Intel Xeon).", "PBEsol relaxation of a film, in VASP, 2 runs (4 atoms): 113 to 205 s each on 16 vCPUs (AMD EPYC).", "r²SCAN relaxation of a film, in VASP, 2 runs (4 atoms): 115 to 411 s each on 16 vCPUs (AMD EPYC).", "r²SCAN single point of a film, in VASP, 3 runs (4 atoms): 105 to 375 s each on 16 vCPUs (AMD EPYC).", "r²SCAN bands of a film, in VASP (4 atoms): 5,638 s on 16 vCPUs (Intel Xeon).", "r²SCAN single point of a bulk crystal, in VASP (8 atoms): 351 s on 16 vCPUs (Intel Xeon).", "PBEsol bands of a film, in VASP (4 atoms): 2,063 s on 16 vCPUs (AMD EPYC).", "PBEsol single point of a film, in VASP (4 atoms): 167 s on 16 vCPUs (AMD EPYC).", "PBEsol single point of a bulk crystal, in VASP (8 atoms): 251 s on 16 vCPUs (AMD EPYC).", "RPBE bands of a film, in VASP (4 atoms): 1,633 s on 16 vCPUs (AMD EPYC).", "RPBE single point of a film, in VASP (4 atoms): 134 s on 16 vCPUs (AMD EPYC).", "RPBE single point of a bulk crystal, in VASP (8 atoms): 176 s on 16 vCPUs (AMD EPYC).", "PBEsol bands with spin–orbit coupling of a film, in VASP (4 atoms): 3,193 s on 16 vCPUs (AMD EPYC)."]}